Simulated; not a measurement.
{"formula": "C7H4N2O2S2", "space_group": "P2_1/c", "property": "orbital make-up of the electronic states", "method": {"name": "r²SCAN+rVV10, with Löwdin's projections of the states", "program": "our DFT code", "known_error": "In our tests on 61 crystals, our DFT code and VASP agreed within 0.05 eV on a centre and 1 point on a share nine times in ten, but another choice of orbitals often changes a share by 10 to 60% of itself, and typically moves a centre by 0.1 eV, or by 0.3 for an early metal's d and 0.7 for a metal's p."}, "notes": ["Our DFT code projects the states on free atoms' orbitals, made orthogonal by Löwdin's method, and our own script averages over energy, so counts and shares are approximate.", "A shell's centre is the mean energy of the middle 80% of its filled states, over all its element's atoms, and its marks are the means around their 10% and 90% points. Its count includes its share of the bonds, so a formally empty shell has one too.", "Energies are from the valence-band top, and states are counted down to −12 eV. A shell may have gaps between its marks, so its centre is a mean and needn't be a level. Weight in a distant band can pull a mark far out, and the centre too.", "The shares of the highest filled and the lowest empty state are means over any states that are degenerate with them. Those within 0.3 eV can differ, since a flatter band nearby can outweigh that state.", "The rest of the states lies in shells that aren't named, such as most elements' outer s, or in no orbital, as between the atoms.", "The remaining notes are on the crystal's structure and ground state.", "In a crystal of molecules, the gap in r²SCAN+rVV10 was typically 35 to 45% narrower than by G₀W₀ in our tests."], "caution": "Some of these results are doubtful; see the notes after them.", "values": {"filled_shells": {"C 2p": {"electrons_per_atom": 2.6, "centre_eV": -5.19, "lower_mark_eV": -9.6, "upper_mark_eV": -1.4}, "H 1s": {"electrons_per_atom": 0.6, "centre_eV": -6.54, "lower_mark_eV": -10.4, "upper_mark_eV": -3.7}, "O 2p": {"electrons_per_atom": 4.4, "centre_eV": -3.53, "lower_mark_eV": -8.3, "upper_mark_eV": -1.3}, "N 2p": {"electrons_per_atom": 2.7, "centre_eV": -7.21, "lower_mark_eV": -10.2, "upper_mark_eV": -2.3}, "S 3p": {"electrons_per_atom": 4.0, "centre_eV": -2.38, "lower_mark_eV": -6.3, "upper_mark_eV": -0.1}}, "shares_within_0.3_eV_of_the_valence_band_top_percent": {"S 3p": 68, "C 2p": 22, "N 2p": 6, "O 2p": 2, "the rest": 1}, "shares_within_0.3_eV_of_the_conduction_band_bottom_percent": {"O 2p": 38, "C 2p": 31, "N 2p": 23, "S 3p": 6, "the rest": 3}, "shares_of_the_highest_filled_state_percent": {"S 3p": 66, "C 2p": 24, "N 2p": 6, "O 2p": 2, "the rest": 1}, "shares_of_the_lowest_empty_state_percent": {"O 2p": 38, "C 2p": 30, "N 2p": 25, "S 3p": 3, "the rest": 4}}, "structure": {"cell": {"a": 3.806, "b": 25.728, "c": 8.79, "beta": 113.51}, "sites": [["C", "4e", 0.129, 0.168, 0.3615], ["C", "4e", 0.1113, 0.1215, 0.4398], ["C", "4e", 0.1388, 0.583, 0.1497], ["C", "4e", 0.1849, 0.0764, 0.9184], ["C", "4e", 0.0993, 0.6788, 0.3038], ["C", "4e", 0.3665, 0.5925, 0.3162], ["C", "4e", 0.3504, 0.6401, 0.3923], ["H", "4e", 0.1578, 0.5466, 0.0921], ["H", "4e", 0.0813, 0.7159, 0.358], ["H", "4e", 0.2989, 0.1156, 0.5685], ["H", "4e", 0.3103, 0.0233, 0.1124], ["O", "4e", 0.4354, 0.2467, 0.3841], ["O", "4e", 0.3887, 0.6974, 0.8979], ["N", "4e", 0.4093, 0.2068, 0.4562], ["N", "4e", 0.3756, 0.0589, 0.0752], ["S", "4e", 0.1332, 0.5427, 0.7372], ["S", "4e", 0.3236, 0.1399, 0.901]], "relaxed_in": "r²SCAN+rVV10", "starting_structure": "a measured one from the Crystallography Open Database"}, "ground_state": {"method": "r²SCAN+rVV10", "program": "our DFT code", "energy_above_hull_meV_per_atom": 376, "magnetic_order": "none"}, "notes_on_the_results": {"notes": ["What a shell has below the lowest energy that is counted, as in the 2s bands of N, O and F, is left out, so its count can be short. That limit may run through a band here, so the marks and centres of H 1s and N 2p may depend on it.", "The remaining notes are on the crystal's structure and ground state.", "The crystal's relaxation moved far from the starting structure."]}, "run_times": {"this_property": ["Our DFT code, r²SCAN+rVV10 single point with density of states (68 atoms, 63 k-points, 315-point k-mesh for the density of states): 6.0 min on 16 vCPUs (Intel Xeon)."]}}